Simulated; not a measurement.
{"reaction": "[Mn(C₂H₈N₂)(H₂O)₄]²⁺ + C₂H₈N₂ ⇌ [Mn(C₂H₈N₂)₂(H₂O)₂]²⁺ + 2 H₂O", "what": "Binding of C₂H₈N₂, to give Mn(II) with 2 × ethylenediamine, at a net charge of +2", "ligand": {"name": "ethylenediamine", "as_a_neutral_molecule": "C₂H₈N₂", "SMILES_without_its_movable_protons,_and_with_its_donors_numbered": "[NH2:1]CC[NH2:2]"}, "about": "An equilibrium in water at 25 °C and infinite dilution, of the sort that decides what wet etches, cleans and polishes dissolve and keep in solution. A complex here has one central atom, and is given in its lowest form found, with whatever number of bound waters that has. Ions and ligands are crossed to fill series, so many of these species would really precipitate, polymerise or react further, or form too slowly to be seen, and none of that is considered.", "series": ["Binding of C₂H₈N₂, to give M(II) with 2 × ethylenediamine, at a net charge of +2", "Binding of L, with a charge of 0, to give Mn(II) with 2 × L, at a net charge of +2", "Binding of C₂H₈N₂, to give Mn(II) with n × ethylenediamine, at a net charge of +2"], "method": {"solvent": "There are two models of the water, both inside a continuum. The fuller one gives each solute 12 explicit outer waters, beyond any that are bound to its centre. The other has no outer waters. The continuum has no hydrogen bonds, and hydrates small or highly charged ions too weakly, so without outer waters a reaction that neutralises charge is often too favourable by many powers of ten.", "structures": "The learned potential OrbMol-v2, with a cheap continuum and corrections from DFT, searched the number of bound waters, the donors, the protons' places, the shape and the conformation. The lowest forms were then relaxed in B3LYP-D4 by PySCF, in C-PCM water with SMD's radii, with def2-SVP on H to F, def2-TZVP on heavier atoms (less the main groups' f functions), and diffuse functions on N, chalcogens and halogens. They were ranked by their free energy in ωB97M-V, the main method, less 8 kJ/mol for each bound water, which is our estimate of its gain from outer waters. The lowest was given outer waters, as were any close second and any likely form with one or two more bound waters, which may last only among outer ones. The lowest of those was then taken, by that method and the potential's vibrations, or by DFT's own where those were in doubt. It's used in every method. The model with no outer waters uses the form from which that cluster was begun, which needn't be its own lowest. Except under its clusters, a species is described below as it is with no outer waters.", "outer_waters": "The learned potential searched about 250 arrangements of the outer waters on that form, and B3LYP-D4 relaxed the whole of the likeliest cluster in which the solute keeps its protons and ligands. Its vibrations are from one-sided differences of DFT's forces, less the potential's estimate of their anharmonic error. A solute X has the chemical potential of X(H₂O)₁₂, less that of (H₂O)₁₂ at a twelfth of the liquid's concentration. One minimum so stands for the liquid's many arrangements. Bound waters may come off as it relaxes, which leaves more than 12 outer ones, and those further ones are subtracted at water's own chemical potential. The solute's conformation isn't searched again among the waters, so it may keep an inner hydrogen bond that they would really open. A free ligand, or an ion with only water's ligands, usually has the mean of two or three independent searches. Any CCSD(T) value with outer waters is ωB97M-V's, plus what CCSD(T) changes in the reaction without them, in which each proton is for this counted as H₃O⁺ less H₂O. There is none if a species has another form among the waters.", "free_energies": "All methods share the terms for nuclear motion: a rigid rotor with B3LYP-D4's unscaled harmonic vibrations, from differences of its forces, with Grimme's free-rotor entropy for modes under about 100 cm⁻¹. Small imaginary wavenumbers, which waters' nearly free turns often give, count as real. The terms include the spin's multiplicity and the symmetry number, which for a complex and its clusters is that of its donors on the nearest ideal polyhedron, halved if it's chiral and its ligand isn't. A linear complex has the whole molecule's, if that is larger. Other forms, conformers and orbital degeneracy aren't counted. Solutes are at 1 mol/L, and water is the pure liquid.", "energies": "Final energies are single points by PySCF, in the def2-TZVPD basis with density fitting, in SMD's continuum of water at 25 °C, with SMD18's radii for Br and I and at least 2 Å for each metal. Elements past Kr have def2's scalar-relativistic core potentials, and there is no other relativity, no spin–orbit coupling and no counterpoise correction. The second continuum is C-PCM, with 1.2 times the van der Waals radii (1.32 Å for H, and at least 2.4 Å for metals) and no surface tensions. The values in a vacuum are on the same structures. There most ions with two or more negative charges don't bind their last electrons, which only the basis holds in. Open shells are unrestricted. Several fillings of the centre's open shell were tried where its levels lie close.", "water": "With outer waters, a water molecule's chemical potential is the step from (H₂O)₁₂ to (H₂O)₁₃, by the means of about 16 searches of each. Without them, it's that of one molecule in the continuum, at 55.34 mol/L.", "properties": "Charges, spins and Wiberg's bond orders are of ωB97M-V's orbitals in SMD, in intrinsic atomic orbitals that are built on the free atoms' Hartree–Fock orbitals. The frontier levels are that calculation's too, where the lowest empty one is often a diffuse state, and the dipole is about the centre of mass.", "tests": "Of 464 species that were searched again with twice the starts, 13 came out over 14 kJ/mol lower with outer waters, which is 2.5 powers of ten in a constant, and 13 as much higher. The largest fall was 25 kJ/mol. Of 925 searches of outer waters on ions that had several, 1 ended over 25 kJ/mol above their middle one, or the lower of two. Such a stray is left out, but wouldn't be noticed in a complex with a ligand, which nearly always has only one. In 189 reactions with no outer waters, ωB97M-V/def2-QZVPPD was 2.9 kJ/mol from the main method on average (4.2% of their free energies' mean size). In 189 reactions with no outer waters, ωB97M-V by Psi4 was 0.9 kJ/mol from the main method on average (1.3% of their free energies' mean size).", "runs": "The runs below include those on rival forms, whose warnings needn't apply to the forms that are used."}, "doubts": ["Some of these results are doubtful; see the notes after them."], "results": [{"model": "with 12 outer waters", "equation": "[Mn(C₂H₈N₂)(H₂O)₄]²⁺ + C₂H₈N₂ ⇌ [Mn(C₂H₈N₂)₂(H₂O)₂]²⁺ + 2 H₂O", "known_error": "Against 553 binding constants that were measured, or follow from measured constants, ωB97M-V's values with 12 outer waters were 2.5 powers of ten off on average (50% of their mean size), with a mean error of +1.8. The other methods' average misses were: PBE0-D3(BJ) 3.3, r²SCAN-D4 2.9, CCSD(T) 2.5 (on 131). Between like-charged cases that differ only in the ion or the ligand, the 2741 changes were off by 67% of their measured mean size, and 92% of the 1754 of a power of ten or more had the right sign. Within one oxidation state, the 2708 changes were off by 67% of their measured mean size, and 92% of the 1736 of a power of ten or more had the right sign. The check of ωB97M-V, whose marks were 2 powers of ten, 50% and 85%, was missed. For the 172 with a ligand that we class, like this one, as binding by two donors, the mean error was +2.3, with a standard deviation of 1.8. For the 78 with this case's charges, the mean error was +2.4, with a standard deviation of 1.8. For the 22 with this ion, the mean error was +1.9, with a standard deviation of 3.3. For the 21 with this ligand, the mean error was +2.8, with a standard deviation of 1.6.", "scatter": "Independent searches of one solute's outer waters scatter by about 6 kJ/mol, which here is a standard deviation of about 1.5 in the value.", "log₁₀ K of binding": {"ωB97M-V": 5.1, "PBE0-D3(BJ)": 6.2, "r²SCAN-D4": 4.6}, "agreement": "The 3 methods agree in sign, and span 1.6, or 31% of ωB97M-V's value. They share the structures and the model of the water, whose errors aren't in that spread."}, {"model": "with no outer waters", "equation": "[Mn(C₂H₈N₂)(H₂O)₄]²⁺ + C₂H₈N₂ ⇌ [Mn(C₂H₈N₂)₂(H₂O)₂]²⁺ + 2 H₂O", "known_error": "Against 553 binding constants that were measured, or follow from measured constants, ωB97M-V's values with no outer waters were 9.3 powers of ten off on average (185% of their mean size), with a mean error of +9.3. The other methods' average misses were: PBE0-D3(BJ) 10.0, r²SCAN-D4 10.1, LC-ωPBE-D3(BJ) 10.4, CCSD(T) 9.1 (on 188). Between like-charged cases that differ only in the ion or the ligand, the 2741 changes were off by 121% of their measured mean size, and 93% of the 1754 of a power of ten or more had the right sign. Within one oxidation state, the 2708 changes were off by 120% of their measured mean size, and 93% of the 1736 of a power of ten or more had the right sign. The check of ωB97M-V, whose marks were 2 powers of ten, 50% and 85%, was missed. For the 172 with a ligand that we class, like this one, as binding by two donors, the mean error was +9.8, with a standard deviation of 4.6. For the 78 with this case's charges, the mean error was +4.3, with a standard deviation of 3.5. For the 22 with this ion, the mean error was +7.7, with a standard deviation of 5.3. For the 21 with this ligand, the mean error was +5.5, with a standard deviation of 1.2.", "log₁₀ K of binding": {"ωB97M-V": 7.3, "PBE0-D3(BJ)": 8.2, "r²SCAN-D4": 7.1, "LC-ωPBE-D3(BJ)": 9.3}, "agreement": "The 4 methods agree in sign, and span 2.2, or 30% of ωB97M-V's value. They share the structures and the model of the water, whose errors aren't in that spread.", "in_another_continuum": {"ωB97M-V in C-PCM": 9.6}}], "free_energy's_parts_kJ_per_mol": {"ωB97M-V energy in a vacuum": -74.8, "ωB97M-V SMD solvation": 33.6, "B3LYP-D4 nuclear motion, with spin and symmetry": -0.3, "total with no outer waters": -41.5, "ωB97M-V change to the model with outer waters": 12.3, "total with 12 outer waters": -29.3}, "species": [{"species": "[Mn(C₂H₈N₂)(H₂O)₄]²⁺", "spin": "sextet", "spins_tried": ["sextet"], "ωB97M-V_⟨S²⟩": 8.752, "coordination_number": 6, "shape": "octahedral", "opposite_each_other": ["H₂O and H₂O", "H₂O and amine N of C₂H₈N₂", "H₂O and amine N of C₂H₈N₂"], "bonds_to_the_centre": [{"donor": "amine N of C₂H₈N₂", "B3LYP-D4_lengths_Å": [2.249, 2.252], "ωB97M-V_bond_orders": [0.19, 0.19]}, {"donor": "H₂O", "B3LYP-D4_lengths_Å": [2.233, 2.236, 2.247, 2.253], "ωB97M-V_bond_orders": [0.14, 0.14, 0.14, 0.14]}], "ωB97M-V_charges_e": {"Mn": 1.44, "C₂H₈N₂": 0.23, "H₂O, on average": 0.08}, "ωB97M-V_spin_on_the_centre": 4.81, "most_positive_proton": {"on": "O", "ωB97M-V_charge_e": 0.433, "B3LYP-D4_bond_length_Å": 0.971}, "ωB97M-V_levels_eV": {"highest filled": -8.89, "lowest empty": 0.456}, "ωB97M-V_dipole_D": 2.41, "ωB97M-V_SMD_solvation_energy_kJ_per_mol": -824.2, "B3LYP-D4_zero_point_energy_kJ_per_mol": 550.0, "symmetry_number": 2, "searched": {"relaxations by the learned potential": 352, "constitutions ranked by DFT": 30, "forms that DFT began to relax": 12}, "other_forms": [{"form": "[Mn(C₂H₈N₂)(H₂O)₃]²⁺", "spin": "sextet", "shape": "trigonal bipyramidal", "donors": {"amine N of C₂H₈N₂": 2, "H₂O": 3}, "free_energy_above_it_with_no_outer_waters_kJ_per_mol": {"ωB97M-V": 15.8, "PBE0-D3(BJ)": 11.5, "r²SCAN-D4": 15.2, "LC-ωPBE-D3(BJ)": 10.2}}], "its_clusters_with_outer_waters": [{"hydrogen_bonds_given_to_the_outer_waters": 10, "hydrogen_bonds_taken_from_them": 4, "ωB97M-V_charge_on_them_e": 0.38, "B3LYP-D4_bonds_to_the_centre_Å": {"amine N of C₂H₈N₂": [2.262, 2.27], "H₂O": [2.224, 2.228, 2.242, 2.279]}, "ωB97M-V_chemical_potential_less_that_with_no_outer_waters_kJ_per_mol": -9.7}]}, {"species": "C₂H₈N₂", "spin": "singlet", "most_positive_proton": {"on": "N", "ωB97M-V_charge_e": 0.289, "B3LYP-D4_bond_length_Å": 1.022}, "ωB97M-V_most_negative_donor's_charge_e": -0.72, "ωB97M-V_levels_eV": {"highest filled": -8.885, "lowest empty": 1.43}, "ωB97M-V_dipole_D": 0.48, "ωB97M-V_SMD_solvation_energy_kJ_per_mol": -39.3, "B3LYP-D4_zero_point_energy_kJ_per_mol": 288.7, "symmetry_number": 2, "searched": {"relaxations by the learned potential": 132, "constitutions ranked by DFT": 1, "forms that DFT began to relax": 5}, "its_clusters_with_outer_waters": [{"hydrogen_bonds_given_to_the_outer_waters": 0, "hydrogen_bonds_taken_from_them": 2, "ωB97M-V_charge_on_them_e": -0.24, "ωB97M-V_chemical_potential_less_that_with_no_outer_waters_kJ_per_mol": 13.5}, {"hydrogen_bonds_given_to_the_outer_waters": 1, "hydrogen_bonds_taken_from_them": 2, "ωB97M-V_charge_on_them_e": -0.2, "ωB97M-V_chemical_potential_less_that_with_no_outer_waters_kJ_per_mol": 15.6}, {"hydrogen_bonds_given_to_the_outer_waters": 1, "hydrogen_bonds_taken_from_them": 2, "ωB97M-V_charge_on_them_e": -0.24, "ωB97M-V_chemical_potential_less_that_with_no_outer_waters_kJ_per_mol": 13.2}]}, {"species": "[Mn(C₂H₈N₂)₂(H₂O)₂]²⁺", "spin": "sextet", "spins_tried": ["sextet"], "ωB97M-V_⟨S²⟩": 8.752, "coordination_number": 6, "shape": "octahedral", "opposite_each_other": ["H₂O and amine N of C₂H₈N₂", "H₂O and amine N of C₂H₈N₂", "amine N of C₂H₈N₂ and amine N of C₂H₈N₂"], "bonds_to_the_centre": [{"donor": "amine N of C₂H₈N₂", "B3LYP-D4_lengths_Å": [2.265, 2.268, 2.27, 2.276], "ωB97M-V_bond_orders": [0.18, 0.18, 0.18, 0.17]}, {"donor": "H₂O", "B3LYP-D4_lengths_Å": [2.281, 2.286], "ωB97M-V_bond_orders": [0.13, 0.13]}], "ωB97M-V_charges_e": {"Mn": 1.41, "C₂H₈N₂, on average": 0.22, "H₂O, on average": 0.07}, "ωB97M-V_spin_on_the_centre": 4.8, "most_positive_proton": {"on": "O", "ωB97M-V_charge_e": 0.43, "B3LYP-D4_bond_length_Å": 0.971}, "ωB97M-V_levels_eV": {"highest filled": -8.394, "lowest empty": 0.61}, "ωB97M-V_dipole_D": 2.06, "ωB97M-V_SMD_solvation_energy_kJ_per_mol": -768.3, "B3LYP-D4_zero_point_energy_kJ_per_mol": 722.9, "symmetry_number": 1.0, "searched": {"relaxations by the learned potential": 264, "constitutions ranked by DFT": 21, "forms that DFT began to relax": 9}, "other_forms": [{"form": "[Mn(C₂H₈N₂)₂(H₂O)]²⁺", "spin": "sextet", "shape": "trigonal bipyramidal", "donors": {"amine N of C₂H₈N₂": 4, "H₂O": 1}, "free_energy_above_it_with_no_outer_waters_kJ_per_mol": {"ωB97M-V": 10.6, "PBE0-D3(BJ)": 5.6, "r²SCAN-D4": 8.7, "LC-ωPBE-D3(BJ)": 4.6}}], "B3LYP-D4_harmonic_wavenumbers_cm⁻¹": "33i 39 51 58 66 75 92 100 108 131 140 189 205 228 244 274 280 285 291 306 333 383 389 436 447 453 464 487 499 580 588 864 865 876 877 956 958 997 1000 1004 1005 1063 1064 1096 1097 1119 1120 1270 1270 1300 1302 1335 1335 1386 1386 1418 1420 1458 1458 1465 1465 1577 1582 1586 1587 1588 1589 3040 3042 3046 3047 3091 3093 3104 3106 3478 3479 3480 3480 3551 3552 3552 3553 3754 3759 3830 3837", "B3LYP-D4_atoms_Å": "Mn 0.000 0.000 0.000; N 0.727 -0.730 -2.020; C -0.083 -0.060 -3.060; C -1.551 -0.041 -2.651; N -1.707 0.644 -1.351; H 0.605 -1.744 -2.084; H 1.721 -0.556 -2.179; H 0.285 0.974 -3.162; H 0.021 -0.547 -4.044; H -1.915 -1.074 -2.536; H -2.150 0.435 -3.445; H -2.635 0.461 -0.962; H -1.654 1.658 -1.483; N -0.630 0.947 1.958; C 0.257 2.098 2.228; C 0.505 2.879 0.943; N 1.097 1.992 -0.079; H -0.618 0.296 2.746; H -1.599 1.266 1.874; H -0.159 2.770 2.996; H 1.213 1.706 2.612; H 1.143 3.752 1.157; H -0.453 3.256 0.550; H 2.090 1.843 0.120; H 1.058 2.433 -1.001; O 1.708 -1.081 1.056; O -1.153 -1.932 0.402; H -0.926 -2.408 1.217; H 2.087 -0.608 1.815; H 2.470 -1.317 0.503; H -2.121 -1.868 0.407", "its_clusters_with_outer_waters": [{"hydrogen_bonds_given_to_the_outer_waters": 6, "hydrogen_bonds_taken_from_them": 2, "ωB97M-V_charge_on_them_e": 0.23, "B3LYP-D4_bonds_to_the_centre_Å": {"amine N of C₂H₈N₂": [2.274, 2.276, 2.279, 2.286], "H₂O": [2.248, 2.266]}, "ωB97M-V_chemical_potential_less_that_with_no_outer_waters_kJ_per_mol": -1.4}], "the_first_cluster's_B3LYP-D4_atoms_Å": "Mn 0.000 0.000 0.000; N 0.995 -0.650 -1.941; C 0.345 0.070 -3.053; C -1.165 0.106 -2.841; N -1.489 0.752 -1.554; H 0.857 -1.658 -2.046; H 2.006 -0.504 -1.955; H 0.739 1.098 -3.070; H 0.569 -0.387 -4.032; H -1.555 -0.924 -2.809; H -1.646 0.614 -3.694; H -2.450 0.533 -1.281; H -1.431 1.769 -1.645; N -0.853 0.827 1.939; C 0.063 1.882 2.417; C 0.466 2.786 1.258; N 1.103 1.994 0.188; H -0.971 0.103 2.651; H -1.783 1.220 1.777; H -0.386 2.489 3.221; H 0.957 1.391 2.833; H 1.124 3.590 1.629; H -0.434 3.264 0.838; H 2.077 1.783 0.427; H 1.131 2.526 -0.683; O 1.646 -1.018 1.178; O -1.263 -1.854 0.141; H -1.282 -2.298 1.031; H 2.448 -0.439 1.154; H 1.927 -1.843 0.698; H -2.207 -1.639 -0.081; O 1.152 -2.317 3.499; H 1.337 -1.838 4.320; H 1.378 -1.706 2.753; O 4.172 -1.429 -1.206; H 5.042 -1.813 -1.389; H 3.630 -2.166 -0.840; O 2.430 -3.274 -0.101; H 1.613 -3.541 -0.583; H 2.448 -3.841 0.709; O 2.124 -4.688 2.254; H 1.865 -3.926 2.814; H 1.266 -5.067 1.953; O -3.779 -1.041 -0.400; H -4.424 -1.699 -0.696; H -4.075 -0.771 0.509; O -0.044 -3.920 -1.124; H -0.569 -3.143 -0.802; H -0.330 -4.089 -2.034; O -4.441 -0.341 2.144; H -3.891 0.400 2.442; H -4.145 -1.117 2.686; O 3.862 0.494 0.716; H 4.118 -0.155 0.013; H 4.585 0.475 1.361; O -1.232 -3.192 2.483; H -0.986 -4.076 2.114; H -0.431 -2.878 2.966; O -0.331 -5.438 1.202; H -0.773 -6.317 1.147; H -0.289 -5.076 0.289; O -3.683 -2.590 3.478; H -2.776 -2.850 3.179; H -3.628 -2.528 4.443; O -1.543 -7.920 1.176; H -2.502 -7.882 1.030; H -1.217 -8.512 0.479"}], "notes_on_the_results": {"doubts": ["[Mn(C₂H₈N₂)(H₂O)₄]²⁺: In a cluster with outer waters: It has an imaginary wavenumber of 112i cm⁻¹, which was counted as real, so it may not be a minimum.", "C₂H₈N₂: In a cluster with outer waters: It has an imaginary wavenumber of 102i cm⁻¹, which was counted as real, so it may not be a minimum."]}, "run_times": ["a search by a learned potential (OrbMol-v2, with a cheap continuum), with single points by B3LYP-D4 in C-PCM water in PySCF, 3 runs (3 to 31 atoms): 18 to 360 s each on 8 vCPUs (AMD EPYC, Intel Xeon).", "relaxation of the likeliest forms by B3LYP-D4 in C-PCM water, in PySCF, 3 runs (28 to 37 atoms): 718 to 1,471 s each on 16 vCPUs (AMD EPYC).", "a search by a learned potential (OrbMol-v2, with a cheap continuum), with single points and forces by B3LYP-D4 in C-PCM water in PySCF (31 atoms): 580 s on 8 vCPUs (Intel Xeon).", "relaxation of the likeliest forms by B3LYP-D4 in C-PCM water, in PySCF, 2 runs (3 to 12 atoms): 17 to 76 s each on 4 vCPUs (AMD EPYC).", "vibrations by B3LYP-D4 in C-PCM water, in PySCF, 2 runs (3 to 12 atoms): 5 to 132 s each on 4 vCPUs (AMD EPYC).", "def2-TZVPD single points in PySCF, in four functionals in SMD water, and in ωB97M-V also in C-PCM and a vacuum, 13 runs (3 to 31 atoms): 11 to 1,875 s each on 4 vCPUs (AMD EPYC, Intel Xeon).", "vibrations by B3LYP-D4 in C-PCM water, in PySCF, 4 runs (22 to 31 atoms): 386 to 1,639 s each on 16 vCPUs (AMD EPYC, Intel Xeon).", "a search of outer waters by a learned potential (OrbMol-v2, with a cheap continuum), 5 runs (48 to 67 atoms): 456 to 1,529 s each on 32 vCPUs (AMD EPYC, Intel Xeon).", "relaxation with outer waters by B3LYP-D4 in C-PCM water, in PySCF, 2 runs (61 to 67 atoms): 1,113 to 1,938 s each on 32 vCPUs (AMD EPYC).", "vibrations with outer waters by B3LYP-D4 in C-PCM water, in PySCF, 12 runs (48 to 67 atoms): 1,394 to 6,190 s each on 32 vCPUs (AMD EPYC, Intel Xeon).", "def2-TZVPD single points in PySCF, in three functionals in SMD water, 2 runs (61 to 67 atoms): 863 to 2,153 s each on 32 vCPUs (AMD EPYC, Intel Xeon).", "relaxation with outer waters by B3LYP-D4 in C-PCM water, in PySCF, 3 runs (48 atoms): 734 to 1,024 s each on 16 vCPUs (AMD EPYC).", "def2-TZVPD single points in PySCF, in three functionals in SMD water, 3 runs (48 atoms): 549 to 678 s each on 16 vCPUs (AMD EPYC).", "a search by a learned potential (OrbMol-v2, with a cheap continuum), with single points and forces by B3LYP-D4 in C-PCM water in PySCF (37 atoms): 907 s on 16 vCPUs (Intel Xeon).", "def2-TZVPD single points in PySCF, in four functionals in SMD water, and in ωB97M-V also in C-PCM and a vacuum, 2 runs (34 atoms): 881 to 969 s each on 8 vCPUs (AMD EPYC)."]}